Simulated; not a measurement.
{"title": "Diffusion of Hf through orthorhombic MoN, by Mo vacancies", "series": ["Guests in orthorhombic MoN, on the Mo site", "Hf in conducting nitrides, on a metal's site"], "method": "Plane-wave PAW DFT in our DFT code, in a neutral periodic cell of the ideal crystal, of fixed size, at 0 K, with no zero-point energy or spin–orbit coupling. The learned potential PET-OMat-S 1.0 proposed starting structures, and gives none of the values. r²SCAN relaxed them with quicker settings: a 2×2×2 k-mesh, a smearing of 0.2 eV, coarser grids, larger cores for a host's late metals, and plane waves that fade out around 390 eV. r²SCAN's energies are single points at those structures, on a 7×7×6 mesh (interpolated from a coarser one) with that cutoff at 510 eV and a search for lower electronic and magnetic states, and are extrapolated from a smearing of 0.1 eV to none. PBEsol, RPBE and optB86b-vdW gave single points on the coarse mesh, with spin only where r²SCAN has moments and with those structures stretched to each one's own lattice, and take r²SCAN's correction for the mesh.", "search": "The potential found 20 forms and tried 103 paths between them. r²SCAN then made 23 relaxations, screened the saddles that could matter by single points, and made 24 climbing-image elastic bands, from bent starts. No saddle's vibrations were calculated. The search allows one vacancy, within 4.8 Å of the guest, and at most one host atom on a wrong site, so it leaves out clusters of vacancies. This is diffusion through the perfect lattice, while in a real film grain boundaries are often much faster.", "definitions": "The migration barrier is the highest saddle of the lowest path found on which the guest can travel without end, over the defect's lowest form. The pair has to travel as a whole, so the vacancy must also get round the guest, or leave it and come back. A binding energy is positive where the two attract. The activation energies are the highest saddle over the lone guest on its site, with and without the cost of making the vacancy, and hold at low temperature while few guests are paired. But where a vacancy costs less than the binding energy, most guests on these sites are paired in equilibrium, so the one with equilibrium vacancies counts from the pair, and equals the migration barrier. Clusters aren't allowed for. A guest that prefers another sort of site has to pay that difference too. A removed host atom goes to a reservoir at either of two limits. Each is where the host meets that pure element (body-centred cubic Mo; N₂ gas) or, if that comes first, where the other element's vacancies cost nothing. Each method has its own limits, which are named as in r²SCAN. These are outer bounds, which ignore antisites, the host's other compounds and any that the guest would form. A relaxation volume is by how much the defect would swell the crystal at a fixed shape (which the bulk modulus also assumes), and directions are on the conventional cell's three axes.", "known_errors": "Against measurements, the main method's activation energies with equilibrium vacancies, taken at a pure element's chemical potential or midway between the two and not at these records' narrower limits, were 51% off on average (2.25 eV, and at worst 101% too high, for Mo in MoSi₂) for 10 cases in TiC, ZrC, NbC, NiAl, MoSi₂, TiSi₂, CoSi₂ and TiN, and 9 were too high. That misses our mark for the values. The other functionals erred alike. The cell's size and the search's limits explain a part. The rest, which wasn't tested, is probably that real samples are off stoichiometry, and diffuse by clusters of defects or along boundaries. So diffusion in a real film may be many decades faster. The barrier wasn't checked apart from the other terms. In tests, a final mesh 1.6 times as dense moved 9 barriers by 0.01 eV on average (0.4% of their size, and 0.03 eV at most), and 21 vacancies' formation energies by 0.03 eV on average (1.4% of their size, and 0.13 eV at most). Cells of twice the size moved 14 barriers by 0.09 eV on average (3.0% of their size, and 0.39 eV at most), and 12 vacancies' formation energies by 0.07 eV on average (2.3% of their size, and 0.29 eV at most). VASP in our DFT code's place moved 7 barriers by 0.01 eV on average (0.3% of their size, and 0.02 eV at most), and 4 vacancies' formation energies by 0.01 eV on average (0.3% of their size, and 0.02 eV at most). The search can miss a lower path or form. Of 53 routes that a test searched again, twice as hard and with other potentials, 4 ended with a saddle or a resting form over 0.1 eV lower, and 2 with one that much higher, by up to 23% of the barrier. Binding energies are less sure in proportion. The denser mesh moved 7 of them by 0.03 eV on average (9% of their size, and 0.06 eV at most), and the larger cells moved 10 by 0.04 eV (10%, and 0.14 eV at most).", "doubts": ["Some of these results are doubtful; see the notes after them."], "host": {"name": "orthorhombic MoN", "structure": "MnP type, a distortion of the NiAs stacking, as a model of the hexagonal δ phase, which is unstable at 0 K in r²SCAN", "space_group": "Pnma (62)", "r²SCAN lattice constants, Å": [5.619, 2.854, 5.016], "r²SCAN bulk modulus, GPa": 355, "supercell": "96 sites, at least 10.24 Å from their images", "formation energy, eV per atom": {"r²SCAN": -0.51, "PBEsol": -0.61, "RPBE": -0.22, "optB86b-vdW": -0.59}, "r²SCAN mean Bader charges, e": {"Mo": 1.48, "N": -1.48}, "r²SCAN chemical potentials, in eV from the pure elements'": {"Mo-rich": {"Mo": 0.0, "N": -1.03}, "N-rich": {"Mo": -1.03, "N": 0.0}}}, "values": {"migration barrier, eV": {"r²SCAN": 3.13, "PBEsol": 3.26, "RPBE": 2.94, "optB86b-vdW": 3.18}, "vacancy's formation energy, eV": {"against pure Mo": {"r²SCAN": 1.04, "PBEsol": 1.07, "RPBE": 0.53, "optB86b-vdW": 1.07}, "Mo-rich": {"r²SCAN": 1.04, "PBEsol": 1.07, "RPBE": 0.53, "optB86b-vdW": 1.07}, "N-rich": {"r²SCAN": 0.01, "PBEsol": 0.0, "RPBE": 0.09, "optB86b-vdW": 0.0}}, "activation energy with equilibrium vacancies, eV": {"Mo-rich": {"r²SCAN": 3.5, "PBEsol": 3.99, "RPBE": 2.98, "optB86b-vdW": 3.86}, "N-rich": {"r²SCAN": 3.13, "PBEsol": 3.26, "RPBE": 2.94, "optB86b-vdW": 3.18}}, "binding energy of the lowest pair, eV": {"r²SCAN": 0.67, "PBEsol": 0.34, "RPBE": 0.48, "optB86b-vdW": 0.4}, "activation energy at a fixed concentration of vacancies, eV": {"r²SCAN": 2.46, "PBEsol": 2.92, "RPBE": 2.46, "optB86b-vdW": 2.78}, "r²SCAN binding energy of a pair 4.04 Å apart, partly with the quicker settings, eV": 0.03, "the path's highest hop that moves the guest": {"in which": "the guest moves 2.75 Å", "its top over the lowest pair, eV": {"r²SCAN": 3.08, "PBEsol": 2.91, "RPBE": 2.84, "optB86b-vdW": 2.87}}, "directions": "That barrier is for travel along [0 1 0] or any equivalent. A vacancy that goes further than 4.8 Å from the guest wasn't tried, and might open more directions at that barrier.", "migration barrier within the (1 0 0) plane or any equivalent (an upper bound), eV": {"r²SCAN": 3.18, "PBEsol": 3.51, "RPBE": 3.13, "optB86b-vdW": 3.36}, "migration barrier in all three dimensions (an upper bound), eV": {"r²SCAN": 3.37, "PBEsol": 3.51, "RPBE": 3.16, "optB86b-vdW": 3.38}, "agreement": "r²SCAN, PBEsol, RPBE and optB86b-vdW put the migration barrier from 2.94 to 3.26 eV, a spread of 10% of r²SCAN's value."}, "rates": {"about": "Each is log₁₀ of a rate in s⁻¹, as ν exp(−E/kT) with that functional's energy. ν is 4.3 THz, the frequency in a sine-shaped well of the limiting hop's r²SCAN height, length and mass. That leaves out the entropy and the number of equivalent hops, which can add two or more decades, and an error of 0.1 eV is 0.75 decades at 400 °C.", "one pair's passages over the highest saddle": {"100 °C": {"r²SCAN": -29.7, "PBEsol": -31.5, "RPBE": -27.1, "optB86b-vdW": -30.3}, "400 °C": {"r²SCAN": -10.8, "PBEsol": -11.8, "RPBE": -9.4, "optB86b-vdW": -11.2}, "800 °C": {"r²SCAN": -2.1, "PBEsol": -2.7, "RPBE": -1.2, "optB86b-vdW": -2.3}}}, "the lowest form, in r²SCAN": {"form": "The guest is on a site of Mo, 0.12 Å from its centre. Empty site: Mo (2.5 Å from the guest).", "guest's nearest atoms' distances, Å": {"N": [2.14, 2.14, 2.19, 2.21, 2.26, 2.32]}, "guest's Bader charge, e": 2.22, "guest's Bader volume, Å³": 10.4, "guest's moment, μB": 0.0, "relaxation volume, Å³": -1.5, "atoms around the guest (x y z from it, Å)": "N -1.51 -1.41 0.57; N 1.55 0.17 1.47; N 1.33 -1.37 -1.06; N -1.46 1.52 0.65; N 1.32 1.51 -1.06; N -1.31 0.09 -1.92; Mo 0.03 1.63 2.27; Mo 2.81 0.10 -0.35; Mo -2.81 0.10 -0.38; Mo 0.01 -2.92 -0.13; Mo 0.01 3.00 -0.08; Mo 0.03 -1.40 -2.86; Mo 0.04 1.56 -2.88; N -1.31 0.13 3.13; N 1.48 -2.76 1.41"}, "the highest saddle, in r²SCAN": {"on a hop in which": "an atom of Mo moves 2.7 Å", "that atom's nearest atoms' distances, Å": {"N": [1.91, 2.01, 2.06, 2.38], "Mo": [2.45]}, "guest's nearest atoms' distances, Å": {"N": [2.16, 2.21, 2.22, 2.23, 2.24, 2.24], "Mo": [2.78]}, "guest's Bader charge, e": 2.09, "guest's Bader volume, Å³": 10.1, "guest's moment, μB": 0.0, "relaxation volume, Å³": 2.4, "atoms around the guest (x y z from it, Å)": "N 1.37 -1.40 -0.90; N -1.55 -1.37 0.78; N 1.36 1.51 -0.90; N 1.52 0.06 1.64; N -1.39 1.54 0.85; N -1.42 0.08 -1.74; Mo 0.04 -1.45 2.37; Mo 2.83 0.08 -0.18; Mo -2.84 0.26 0.04; Mo 0.05 1.57 2.43; Mo -0.04 -2.92 0.13; Mo 0.06 3.01 0.09; Mo 0.04 1.45 -2.69; Mo 0.04 -1.40 -2.76; Mo -2.45 -1.67 -1.41"}, "path": {"about": "Energies here are r²SCAN's with the quicker settings, over form A, which is the lowest with the final ones. These hops can be repeated without end, and each round advances the guest by 1.43 Å along [0 1 0] on average.", "forms": {"A": {"energy, eV": 0.0, "form": "The guest is on a site of Mo, 0.12 Å from its centre. Empty site: Mo (2.5 Å from the guest)."}, "B": {"energy, eV": 0.36, "form": "The guest is on a site of Mo, 0.16 Å from its centre. Empty site: Mo (2.7 Å from the guest)."}, "C": {"energy, eV": 2.41, "form": "The guest is on a site of Mo, 0.12 Å from its centre. Empty or shared sites: Mo (2.8 Å from the guest), Mo (4.0 Å from the guest). An atom of Mo (3.2 Å from the guest) lies off the sites, 1.89 Å from an atom of N."}, "D": {"energy, eV": 0.64, "form": "The guest is on a site of Mo, 0.07 Å from its centre. Empty site: Mo (4.0 Å from the guest)."}, "E": {"energy, eV": 0.62, "form": "The guest is on a site of Mo, 0.1 Å from its centre. Empty site: Mo (3.9 Å from the guest)."}, "F": {"energy, eV": 2.66, "form": "The guest is on a site of Mo, 0.11 Å from its centre. Empty or shared sites: Mo (3.0 Å from the guest), Mo (4.0 Å from the guest). An atom of Mo (3.3 Å from the guest) lies off the sites, 1.89 Å from an atom of N."}, "G": {"energy, eV": 0.43, "form": "The guest is on a site of Mo, 0.19 Å from its centre. Empty site: Mo (2.9 Å from the guest)."}}, "hops": [{"from": "B", "to": "B", "in which": "the guest moves 2.57 Å", "top, eV": 2.81}, {"from": "B", "to": "C", "in which": "an atom of Mo moves 1.23 Å", "top, eV": 2.57}, {"from": "C", "to": "D", "in which": "an atom of Mo moves 1.4 Å", "top, eV": 2.61}, {"from": "D", "to": "E", "in which": "an atom of Mo moves 2.7 Å", "top, eV": 3.27}, {"from": "E", "to": "F", "in which": "an atom of Mo moves 1.37 Å", "top, eV": 3.08}, {"from": "F", "to": "G", "in which": "an atom of Mo moves 1.25 Å", "top, eV": 2.72}, {"from": "G", "to": "G", "in which": "the guest moves 2.75 Å", "top, eV": 3.05}, {"from": "G", "to": "F", "in which": "an atom of Mo moves 1.25 Å", "top, eV": 2.72}, {"from": "F", "to": "E", "in which": "an atom of Mo moves 1.37 Å", "top, eV": 3.08}, {"from": "E", "to": "D", "in which": "an atom of Mo moves 2.7 Å", "top, eV": 3.27}, {"from": "D", "to": "C", "in which": "an atom of Mo moves 1.4 Å", "top, eV": 2.61}, {"from": "C", "to": "B", "in which": "an atom of Mo moves 1.23 Å", "top, eV": 2.57}]}, "notes_on_the_results": {"doubts": ["With the quicker settings the perfect supercell distorts by itself, and gains 0.07 eV. Its defects may distort it differently, so their energies are uncertain by about that much.", "The final run for the highest saddle fell 0.12 eV into another electronic or magnetic state, and the atoms weren't relaxed again.", "The final run for another saddle fell 0.13 eV into another electronic or magnetic state, and the atoms weren't relaxed again."]}, "run_times": ["r²SCAN relaxation of the perfect supercell, in our DFT code (96 atoms): 48 s on 16 vCPUs (AMD EPYC).", "r²SCAN single points at the full cutoff, on the fine mesh with a search for lower electronic states, and on the coarse mesh, in our DFT code, 2 runs (95 to 96 atoms): 509 to 607 s each on 16 vCPUs (AMD EPYC).", "single points in PBEsol, RPBE, optB86b-vdW, in our DFT code, 2 runs (95 to 96 atoms): 63 to 98 s each on 8 vCPUs (AMD EPYC).", "relaxations of a reference crystal or molecule in each functional, in our DFT code, 8 runs (1 to 8 atoms): 6 to 66 s each on 8 vCPUs (AMD EPYC).", "a search for forms and paths with the learned potential PET-OMat-S 1.0, which only proposes structures (95 atoms): 740 s on 8 vCPUs (Intel Xeon).", "a stretch of the search for the lowest path, which is many r²SCAN relaxations and elastic bands, in our DFT code (95 atoms): 520 s on one H100.", "r²SCAN single points at the full cutoff, on the fine mesh with a search for lower electronic states, and on the coarse mesh, in our DFT code, 10 runs (95 to 96 atoms): 33 to 69 s each on one H100.", "single points in PBEsol, RPBE, optB86b-vdW, in our DFT code, 2 runs (95 to 96 atoms): 18 to 131 s each on one H100.", "a search for single sites' forms with the learned potential PET-OMat-S 1.0, which only proposes structures, 2 runs (95 to 96 atoms): 61 to 493 s each on 4 vCPUs (AMD EPYC).", "r²SCAN relaxations of one site, in our DFT code, 2 runs (95 to 96 atoms): 68 to 206 s each on 8 vCPUs (AMD EPYC, Intel Xeon Platinum 8259CL)."]}